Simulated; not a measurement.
{"formula": "K4Cu3(HAsO4)2(AsO4)2", "space_group": "P2_1/c", "property": "orbital make-up of the electronic states", "method": {"name": "r²SCAN+U (U = 3 eV on Cu), with Löwdin's projections of the states", "program": "our DFT code", "known_error": "In our tests on eleven compounds of Cr to Ni, VASP's U, which acts on other orbitals than our DFT code's, gave the d states 1 to 9 points more of the valence edge, in one made the lowest empty state another band's, and moved the d states' centre up by up to 0.4 eV and the anion's p down by up to 0.6 in the five where those were compared, while another choice of orbitals often changes a share by 10 to 60% of itself."}, "notes": ["Our DFT code projects the states on free atoms' orbitals, made orthogonal by Löwdin's method, and our own script averages over energy, so counts and shares are approximate.", "A shell's centre is the mean energy of the middle 80% of its filled states, over all its element's atoms, and its marks are the means around their 10% and 90% points. Its count includes its share of the bonds, so a formally empty shell has one too.", "What a shell has below the lowest energy that is counted, as in the 2s bands of N, O and F, is left out, so its count can be short.", "Energies are from the valence-band top, and states are counted down to −12 eV, or −17 for K 3p and As 4s. A shell may have gaps between its marks, so its centre is a mean and needn't be a level. Weight in a distant band can pull a mark far out, and the centre too.", "The U lowers the filled states of the shell that it acts on and raises the empty ones, so these figures depend on its size.", "The shares of the highest filled and the lowest empty state are means over any states that are degenerate with them. Those within 0.3 eV can differ, since a flatter band nearby can outweigh that state.", "The rest of the states lies in shells that aren't named, such as most elements' outer s, or in no orbital, as between the atoms. Most metals' empty p shells aren't projected on, so their neighbours' counts and shares take in part of that weight.", "The remaining notes are on the crystal's structure and ground state.", "In our tests on ten oxides and oxychlorides of divalent Cu, the gap in r²SCAN with a U missed measured ones by 0.4 eV on average, and was from 1.0 too narrow to 0.4 too wide.", "r²SCAN+U can choose the wrong magnetic order, or give one to a crystal that really has none."], "caution": "The crystal's structure or ground state is in some doubt; see the notes after the results.", "values": {"filled_shells": {"K 3p": {"electrons_per_atom": 6.0, "centre_eV": -11.3, "lower_mark_eV": -11.6, "upper_mark_eV": -11.1}, "Cu 3d": {"electrons_per_atom": 9.2, "centre_eV": -3.01, "lower_mark_eV": -5.1, "upper_mark_eV": -1.1}, "H 1s": {"electrons_per_atom": 0.4, "centre_eV": -6.96, "lower_mark_eV": -9.0, "upper_mark_eV": -4.1}, "As 4s": {"electrons_per_atom": 0.5, "centre_eV": -8.48, "lower_mark_eV": -9.0, "upper_mark_eV": -6.1}, "As 4p": {"electrons_per_atom": 1.2, "centre_eV": -4.61, "lower_mark_eV": -6.3, "upper_mark_eV": -2.3}, "O 2p": {"electrons_per_atom": 5.0, "centre_eV": -2.45, "lower_mark_eV": -6.1, "upper_mark_eV": -0.6}}, "shares_within_0.3_eV_of_the_valence_band_top_percent": {"O 2p": 78, "Cu 3d": 18, "the rest": 3}, "shares_within_0.3_eV_of_the_conduction_band_bottom_percent": {"Cu 3d": 67, "O 2p": 25, "As 4p": 1, "As 4s": 1, "the rest": 6}, "shares_of_the_highest_filled_state_percent": {"O 2p": 78, "Cu 3d": 19, "the rest": 3}, "shares_of_the_lowest_empty_state_percent": {"Cu 3d": 64, "O 2p": 25, "As 4p": 2, "As 4s": 1, "the rest": 8}}, "structure": {"cell": {"a": 9.45, "b": 10.027, "c": 9.65, "beta": 118.21}, "sites": [["K", "4e", 0.2629, 0.006, 0.8228], ["K", "4e", 0.4068, 0.1229, 0.3386], ["Cu", "2a", 0, 0, 0], ["Cu", "4e", 0.1173, 0.6541, 0.879], ["H", "4e", 0.3792, 0.1985, 0.6202], ["As", "4e", 0.1017, 0.207, 0.4545], ["As", "4e", 0.3154, 0.668, 0.689], ["O", "4e", 0.007, 0.1494, 0.8582], ["O", "4e", 0.0557, 0.0743, 0.3397], ["O", "4e", 0.0854, 0.1955, 0.6207], ["O", "4e", 0.2163, 0.5395, 0.567], ["O", "4e", 0.2486, 0.6795, 0.1092], ["O", "4e", 0.3021, 0.2491, 0.518], ["O", "4e", 0.3163, 0.6541, 0.8652], ["O", "4e", 0.4929, 0.141, 0.7719]], "relaxed_in": "r²SCAN+U (U = 3 eV on Cu)", "starting_structure": "a calculated one from the Materials Project"}, "ground_state": {"method": "r²SCAN+U", "program": "our DFT code", "energy_above_hull_meV_per_atom": 0, "magnetic_order": "antiferromagnetic"}, "notes_on_the_results": {"notes": ["The highest energy at which K 3p holds most of the states is −11.06 eV, and the next band begins 1.90 eV above that.", "The remaining notes are on the crystal's structure and ground state.", "The electrons with a U may settle in several states, and this is the lowest that a search found in this cell."]}, "run_times": {"this_property": ["Our DFT code, r²SCAN+U single point with density of states (58 atoms, 3×3×3 k-mesh, 294-point k-mesh for the density of states, spin-polarised): 11 min on 16 vCPUs (AMD EPYC)."]}}